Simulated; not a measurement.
{"formula": "Rb2BaU2S7", "space_group": "I4/mmm", "property": "Bader charges", "method": {"name": "r²SCAN+rVV10, with Bader's analysis of the density", "program": "our DFT code", "known_error": "In our tests on over 100 crystals, our DFT code's and VASP's mean charges of an element differed by 0.01 e in the median, and by about 0.3 e at most, in perchlorates, where our DFT code's match a calculation with all the electrons."}, "notes": ["Sites are numbered by element in the order of the structure's list, and are given only where an element's atoms differ by 0.05 e or more.", "A Bader charge is not an oxidation state: in a salt it's usually smaller, and in an alloy it also counts how the atoms share the space.", "Our own script averages the atoms' charges, and gives any maximum of the density on a bond between two like atoms of a non-metal or metalloid to those atoms.", "The values leave out spin–orbit coupling.", "The remaining notes are on the crystal's structure and ground state.", "A partly filled 5f shell has several states in r²SCAN, and a calculation can end in one that is up to 0.1 eV per atom above the lowest, with another gap and another ranking of the magnetic orders.", "The ground state's moments on uranium are the spins alone, without the orbital moments that spin–orbit coupling brings. The real moments on uranium, and their order, may be quite different, or they may vanish.", "r²SCAN puts the filled 5f levels of uranium too high and the empty ones too low, so the real gap may be much wider than r²SCAN's.", "With spin–orbit coupling a gap in r²SCAN+rVV10 is usually too narrow, so it needn't be nearer the real one than the gap without.", "r²SCAN+rVV10 can choose the wrong magnetic order, or give one to a crystal that really has none."], "caution": "The crystal's structure or ground state is in some doubt; see the notes after the results.", "values": {"mean_charges_e": {"Rb": 0.84, "Ba": 1.58, "U": 2.15, "S": -1.08}, "charges_of_unlike_sites_e": {"S1": -1.05, "S2": -1.04, "S3": -1.11}, "mean_basin_volumes_Å3": {"Rb": 29.9, "Ba": 28.1, "U": 18.0, "S": 32.9}}, "structure": {"cell": {"a": 5.205, "c": 26.558}, "sites": [["Rb", "4e", 0, 0, 0.1845], ["Ba", "2a", 0, 0, 0], ["U", "4e", 0, 0, 0.4017], ["S", "2b", 0, 0, 0.5], ["S", "4e", 0, 0, 0.3094], ["S", "8g", 0, 0.5, 0.0879]], "relaxed_in": "r²SCAN+rVV10", "starting_structure": "a calculated one from the Alexandria database"}, "ground_state": {"method": "r²SCAN+rVV10", "program": "our DFT code", "energy_above_hull_meV_per_atom": 0, "magnetic_order": "antiferromagnetic", "kind_of_order_is_decided_in_this_method": false}, "notes_on_the_results": {"notes": ["The remaining notes are on the crystal's structure and ground state.", "Its orders lie further apart than couplings of spins could put them, mostly by their fillings of the 5f orbitals, so the order is in doubt."]}, "run_times": {"this_property": ["Our DFT code, r²SCAN+rVV10 single point with Bader charges (24 atoms, 75 k-points, spin-polarised): 61 s on 16 vCPUs (Intel Xeon)."]}}